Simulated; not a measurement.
{"formula": "Zn2TeSe", "space_group": "Cm", "property": "point defect", "of": {"defect": "interstitial Te"}, "method": {"name": "r²SCAN+rVV10 supercell at one k-point, searched from several starting structures in PBEsol, corrected for its size, and set against HSE06's band edges", "program": "VASP 6.6.1, with our DFT code for the band edges and the permittivity, and pydefect 0.10.1 for the correction", "known_error": "This sort of defect wasn't checked systematically, but donors' levels deeper than 0.1 eV were 0.4 eV from measured ones on average, and anion vacancies' 0.6 eV; formation energies were 0.5 eV off for Schottky and Frenkel pairs, nearly all in halides, and a like calculation of neutral oxygen vacancies was 0.8 eV off."}, "notes": ["Charges from +2 to −2 were calculated, in a supercell of 48 atoms whose images lie 11.0 Å apart. There, at one mean-value k-point, away from Γ, VASP relaxed 24 defect structures with PBEsol, and then, with r²SCAN+rVV10, the best at each charge that the defect held. A relaxation stops, often at its first step in the second functional, once it is predicted to gain under 4 meV more in the first or 8 meV in the second, and that gain is counted. One that runs out of steps may have up to 50 meV left. The size correction (after Kumagai and Oba) uses a static permittivity of 9.9 to 10.1 by axis.", "The remaining notes are on the crystal's structure and ground state.", "The gap in r²SCAN+rVV10 is typically 20 to 30% too narrow, by our tests.", "With spin–orbit coupling a gap in r²SCAN+rVV10 is usually too narrow, so it needn't be nearer the real one than the gap without."], "caution": "Some of these results are doubtful; see the notes after them.", "values": {"host_band_gap_eV": 2.1, "stable_charges": [2, 1, 0], "transition_levels": [{"charges": "+2/+1", "above_valence_band_eV": 0.36, "below_conduction_band_eV": 1.74}, {"charges": "+1/0", "above_valence_band_eV": 0.41, "below_conduction_band_eV": 1.69}], "formation_energy_with_fermi_level_at_valence_band_top_eV": {"+2": 2.22, "+1": 2.58, "0": 3.0, "-2": 7.39}, "formation_energy_with_fermi_level_in_mid_gap_eV": 3.0, "growth_for_these_energies": {"favours_the_defect": "most", "chemical_potentials_from_elements_at_0_K_eV": {"Te": 0.0}, "in_equilibrium_with": ["the phases into which the crystal would decompose, in its place", "elemental Te"]}, "opposite_growth": {"chemical_potentials_from_elements_at_0_K_eV": {"Te": -1.07}, "in_equilibrium_with": ["the phases into which the crystal would decompose, in its place", "elemental Zn", "solid ZnTe from the Materials Project"], "adds_to_formation_energy_eV": 1.07}, "unpaired_electrons": {"+2": 0, "+1": 1, "0": 0}, "capture_of_a_carrier": {"charge_before": 1, "captures": "electron", "zero_phonon_line_eV": 1.69, "relaxation_energy_eV": 0.21, "mean_phonon_energy_meV": 20, "huang_rhys_factor": 10.4, "classical_barrier_to_nonradiative_capture_eV": 2.64, "emission_peak_if_radiative_eV": 1.48, "emission_width_at_300_K_eV": 0.25}}, "structure": {"cell": {"a": 13.736, "b": 4.154, "c": 7.17, "beta": 100.22}, "sites": [["Zn", "2a", 0, 0, 0], ["Zn", "2a", 0.2363, 0, 0.7482], ["Zn", "2a", 0.4827, 0, 0.4668], ["Zn", "2a", 0.7463, 0, 0.2215], ["Te", "2a", 0.4301, 0, 0.8009], ["Te", "2a", 0.6761, 0, 0.54], ["Se", "2a", 0.1819, 0, 0.0543], ["Se", "2a", 0.9276, 0, 0.2906]], "relaxed_in": "r²SCAN+rVV10", "starting_structure": "a calculated one from the Alexandria database"}, "ground_state": {"method": "r²SCAN+rVV10", "program": "our DFT code", "energy_above_hull_meV_per_atom": 18, "magnetic_order": "none"}, "notes_on_the_results": {"notes": ["Aligned by the mean electrostatic potential, HSE06's valence-band top lies 0.27 eV below r²SCAN+rVV10's, and its conduction-band bottom 0.24 eV above r²SCAN+rVV10's, whose gap is 1.59 eV with the supercell's settings. These values leave out spin–orbit coupling, which narrows the ground state's gap by 0.17 eV. Unless it is said below, a deep level stays put while those edges move, so its depth changes by that edge's shift.", "No negative state was found to be stable in the gap (though the crossing (0/−2) lies only 0.10 eV inside the conduction band).", "At a charge of 0, it has 1 Se at 2.52 Å and 3 Zn at 2.55 to 2.81 Å, and one Se atom has moved 1.7 Å away from it. At a charge of +1, with one unpaired electron and 57% of the atoms' spin on one Te and one Se, it has 1 Se at 2.47 Å and 2 Zn at 2.60 to 2.67 Å, and one Se atom has moved 1.6 Å away from it. At a charge of +2, it has 1 Zn at 2.54 Å and 2 Te at 2.76 Å, and one Zn atom has moved 1.3 Å away from it.", "At a charge of −2 it or the atoms near it can rearrange, but the best such structure that was found misses being stable by 0.19 eV where it comes nearest: it has 4 Zn at 2.55 to 2.89 Å, and one Se atom has moved 1.9 Å away from it.", "These energies put the crystal 18 meV per atom above its competing phases of other formulas, which is within the functional's error, so it is taken as level with them, which narrows the chemical potentials' range or fixes them.", "At a charge of +1 the defect can capture an electron from the conduction-band bottom, which frees 1.69 eV. The atoms then move, by 5.7 amu^½ Å in mass-weighted distance, and give 0.21 eV to phonons, so the emission peaks at 1.48 eV. Of that relaxation, 0.07 eV is the correction for the cell's size, mostly for the ions' polarisation beyond it. The motion and its forces are only those within the cell. By the forces that set off that motion, the phonons' mean energy is 20 meV, and so the Huang–Rhys factor is 10. That makes the band 0.15 eV wide at half its height in the cold, and 0.25 eV at 300 K. The two states' parabolas cross 2.6 eV up, which is the classical barrier to capture without light. Any error in HSE06's gap passes into these energies. Stiff modes rule the phonons' mean energy, so the Huang–Rhys factor is a lower bound. In our tests in GaN, this method's emission peaks were 0.15 to 0.9 eV too low.", "At a charge of −2 at least one starting structure didn't settle, or rearranged the whole cell, and is left out.", "With the Fermi level at the valence-band top, the formation energy is 5.30 eV at a charge of −1. By these runs that charge is never stable, and in a larger cell the defect may not keep it.", "The charge +1 is stable by only 0.02 eV, which is within this method's error, so it may not be stable at all. Each charge's spin was chosen at a k-point that splits degenerate levels, and in PBEsol unless another came close there, so a higher one may be the true one. Only its likeliest places were calculated, so a lower one may have been missed. Only the nearest neighbours are listed, so longer bonds may be left out.", "Another form of this crystal is 4 meV per atom lower, so this one may be unstable to a distortion that this supercell can't hold."]}, "run_times": {"this_property": ["Our DFT code, r²SCAN single point, 2 runs (8 atoms): 9 s (60 k-points) and 20 s (192 k-points) on 4 vCPUs (AMD EPYC).", "Our DFT code, r²SCAN single point with band energies, 4 runs (8 atoms): from 11 s (60 k-points, bands at 15 k-points) to 27 s (60 k-points, bands at 108 k-points) on 4 vCPUs (AMD EPYC), summing to 63 s.", "Our DFT code, HSE06 single point with band energies (8 atoms, 64 k-points, bands at 1 k-point): 72 s on 16 vCPUs (AMD EPYC).", "Our DFT code, r²SCAN DFPT Γ-point phonons, permittivity and Born charges with their ground state (8 atoms, 80 k-points, 480-point k-mesh for the density and further k-points of its own for the field's response): 2.2 min on 16 vCPUs (AMD EPYC).", "pydefect, finite-size charge corrections, 27 runs: 2 to 3 s each on 4 vCPUs, summing to 63 s.", "Its runs, timed or not, include those on the perfect crystal, and any on an element, but not those behind its hull of competing phases."]}}